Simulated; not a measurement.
{"formula": "PdPt6Cu", "space_group": "Fm-3m", "property": "Bader charges", "method": {"name": "r²SCAN, with Bader's analysis of the density", "program": "our DFT code", "known_error": "In our tests on over 100 crystals, our DFT code's and VASP's mean charges of an element differed by 0.01 e in the median, and by about 0.3 e at most, in perchlorates, where our DFT code's match a calculation with all the electrons."}, "notes": ["A Bader charge is not an oxidation state: in a salt it's usually smaller, and in an alloy it also counts how the atoms share the space.", "Our own script averages the atoms' charges, and gives any maximum of the density on a bond between two like atoms of a non-metal or metalloid to those atoms.", "Electrons between the atoms, as in an electride, count as an atom's unless the density has a maximum there.", "The values leave out spin–orbit coupling."], "values": {"mean_charges_e": {"Pd": 0.19, "Pt": -0.11, "Cu": 0.5}, "mean_basin_volumes_Å3": {"Pd": 13.2, "Pt": 15.8, "Cu": 10.1}}, "structure": {"cell": {"a": 7.793}, "sites": [["Pd", "4a", 0, 0, 0], ["Pt", "24d", 0, 0.25, 0.25], ["Cu", "4b", 0.5, 0.5, 0.5]], "relaxed_in": "r²SCAN", "starting_structure": "a calculated one from the Open Quantum Materials Database"}, "ground_state": {"method": "r²SCAN", "program": "our DFT code", "energy_above_hull_meV_per_atom": 3, "magnetic_order": "none"}, "run_times": {"this_property": ["Our DFT code, r²SCAN single point with Bader charges (8 atoms, 9×9×9 k-mesh): 14 s on 4 vCPUs (AMD EPYC)."]}}